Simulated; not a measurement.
{"material": "amorphous SiO₂/largely crystalline HfO₂ with an oxide layer of 75% Sr and 25% Zr", "family": "dipole layers between amorphous silica and largely crystalline hafnia", "design": {"dopant": "Sr", "codopant": "Zr", "share": 25}, "added_cations_1e14_per_cm2": {"Sr": 5.44, "Zr": 1.81}, "method": "Learned potentials made this structure. NEP89 quenched the two films, and PET-MAD relaxed them, and then, with every mass set to 25 u, melted the middle of the stack at 5000 K, held it at 3200 K for 4.5 ps, cooled it to 1400 K in 9 ps and then to 100 K, and relaxed it. r²SCAN at 500 eV (PAW, Γ point, dipole correction) then relaxed it for up to 12 steps, towards 0.12 eV/Å. Atoms tagged 0 stayed where the potentials put them, and those tagged 2 moved as one body. The undoped stacks' and crystalline oxides' values were calculated beforehand in the DFT code, with the same PAW files. A threshold shift is the vacuum step of a blank, which is the same stack with a layer of HfO₂, less this stack's.", "check_against_measurements": "This method missed its check: for six elements, differences between mean shifts were 0.32 V off, where 0.25 was allowed and predicting no change gives 0.44. That supports a large change's direction, and not its size. The other quantities are unchecked. Measured with Sr alone, in other stacks: the most negative of five caps of unknown dose (Kirsch et al., Applied Physics Letters, 2008), whose shifts were 0.25 to 0.6 V in size (Sivasubramani et al., VLSI Symposium 2007). No measured shift was compared for Zr.", "limits": "There is no silicon channel, gate metal or fixed charge, and the layer was put at the interface by hand. The potentials have no explicit long-range electrostatics. PET-MAD's energies favour large dipoles more than r²SCAN's do, so it probably exaggerates differences between layers. The slab's free faces can set its gap. The melt's height is fixed by an assumed volume for each oxide, which the added thickness mostly repeats.", "note": "This is one small glass. Its step scatters from glass to glass by 0.6 to 1.2 V, depending on the layer, so only the mean of many is a prediction. A state's shares are as the DFT code divides it among the atoms, and another division would give other shares.", "zero_of_the_shifts": "The blank only adds HfO₂ to HfO₂, which should shift nothing, yet its vacuum step lies 0.26 ± 0.05 V from that of the stack with no layer, for an unknown cause. So the zero of these shifts is unsure by about that much, and those from the blank were mostly more negative than the measured ones.", "threshold_shift_of_all_cells_V": {"mean": -1.057, "standard_error": 0.075, "cells": 128, "mean_from_the_stack_with_no_layer": -0.793}, "r2SCAN": {"vacuum_step_hafnia_less_silica_eV": -0.152, "slab_gap_eV": 3.977, "highest_filled_state_shares": {"O": 0.95, "Si": 0.0, "Hf": 0.05, "Sr": 0.0, "Zr": 0.0}, "lowest_empty_state_shares": {"O": 0.64, "Si": 0.12, "Hf": 0.1, "Sr": 0.13, "Zr": 0.01}, "threshold_shift_V": -1.772, "largest_force_left_eV_per_angstrom": 0.041, "dopants": {"Sr": {"effective_coordination_number": 4.7, "oxygen_bond_angstrom": 2.493, "share_of_its_oxygens_on_Si": 0.71, "share_of_its_oxygens_on_Hf": 0.42}, "Zr": {"effective_coordination_number": 5.63, "oxygen_bond_angstrom": 2.096, "share_of_its_oxygens_on_Si": 0.27, "share_of_its_oxygens_on_Hf": 0.64}}, "Si_O_Si_bridges": 41, "oxygens_on_one_Si": 14, "O_O_bonds": 0}, "structure_from_the_learned_potentials": {"cell_angstrom": [10.5, 10.5, 29.0], "elements": "O O O O O Si O Si O O O O Si O Si O Si O Si O O O O Si O Si Si Si O Si O O O Si O Si Si O Si Si O O Si O O Si O Si O O O O O O O Si Si O O O O Si O O O O O O Si O O Si O O O O Hf O Hf Hf Hf Hf O O O O O O O Hf O O O O O O Hf O Hf Hf O O O O O O Hf O O O O Hf O Hf O O O Hf O Hf O O O O Hf O O O O O Hf Hf Hf O O Hf Hf O O Hf O Hf Hf Hf O Sr O Zr O O O Sr O O Sr O Sr O Zr Sr Sr O", "tags": "111010001010100110011111111010010001111111010010001100111010000001000010112111222221212221211121221211112122112121212222221122122212111112112112111111111111111111", "positions_angstrom": [[4.956, 0.37, 10.833], [2.846, 7.873, 10.105], [5.522, 8.123, 10.625], [7.817, 4.798, 8.045], [8.776, 6.087, 13.842], [1.522, 1.25, 6.294], [5.402, 3.393, 7.788], [4.64, 0.647, 6.425], [3.713, 9.098, 12.33], [2.52, 8.545, 5.474], [3.94, 4.783, 9.805], [1.077, 5.396, 6.775], [4.221, 0.777, 9.422], [9.558, 6.74, 8.006], [8.636, 4.002, 6.889], [9.204, 1.099, 9.085], [4.899, 5.312, 12.848], [3.071, 0.876, 6.18], [10.462, 2.067, 8.647], [4.014, 6.489, 12.072], [1.068, 7.412, 13.878], [7.514, 6.902, 9.548], [3.844, 2.326, 9.833], [7.417, 6.768, 13.318], [10.238, 9.926, 10.91], [0.818, 6.696, 15.296], [4.061, 7.873, 11.226], [1.106, 8.886, 6.191], [6.497, 5.557, 12.608], [4.436, 5.568, 5.793], [0.708, 10.421, 5.731], [0.679, 2.425, 10.08], [4.964, 9.688, 5.792], [10.241, 6.297, 6.587], [1.336, 2.779, 5.688], [5.534, 0.891, 14.8], [3.674, 3.578, 10.865], [7.726, 9.552, 10.093], [3.972, 0.235, 12.137], [8.921, 0.162, 10.438], [2.252, 3.497, 11.655], [9.29, 5.096, 10.241], [2.011, 4.146, 6.321], [7.763, 7.763, 12.053], [1.316, 8.785, 7.818], [4.153, 4.334, 8.273], [2.51, 0.861, 11.711], [5.995, 3.208, 6.264], [0.04, 7.7, 5.809], [4.352, 5.691, 7.414], [8.947, 3.605, 13.229], [2.166, 6.844, 16.232], [7.597, 3.036, 6.158], [9.241, 5.176, 5.919], [2.953, 10.296, 9.239], [1.362, 2.057, 11.523], [7.173, 8.113, 10.566], [9.753, 3.099, 7.63], [4.445, 0.962, 13.48], [5.626, 4.54, 5.399], [3.855, 8.33, 7.713], [4.02, 8.399, 6.083], [4.667, 7.1, 5.347], [5.421, 1.825, 5.66], [1.115, 1.322, 7.839], [8.318, 1.23, 11.552], [2.792, 3.655, 7.674], [5.012, 0.698, 8.009], [2.661, 8.774, 8.735], [3.067, 4.83, 5.279], [4.792, 3.856, 12.01], [8.626, 5.834, 8.974], [7.426, 7.867, 17.874], [5.789, 3.011, 19.679], [2.252, 2.0, 23.72], [4.103, 5.481, 17.991], [4.051, 9.469, 19.516], [7.561, 2.592, 17.965], [7.502, 8.397, 23.293], [2.251, 5.811, 22.198], [0.502, 8.398, 23.296], [0.502, 3.147, 23.295], [7.502, 6.924, 21.905], [9.141, 0.192, 20.092], [0.501, 9.649, 21.711], [7.28, 5.423, 18.163], [0.503, 1.676, 21.905], [5.753, 7.252, 23.719], [0.502, 4.399, 21.712], [5.79, 6.805, 18.55], [9.25, 9.691, 23.666], [0.732, 5.048, 14.852], [2.425, 5.617, 20.034], [2.09, 8.463, 19.315], [9.251, 2.0, 23.719], [9.282, 4.487, 17.051], [4.003, 8.397, 23.296], [7.501, 1.674, 21.905], [5.732, 1.558, 18.109], [5.751, 5.811, 22.197], [9.947, 7.049, 16.152], [2.261, 3.068, 20.021], [5.652, 5.556, 20.13], [9.543, 8.343, 19.036], [2.252, 7.25, 23.721], [1.043, 3.182, 17.779], [5.751, 0.562, 22.194], [9.252, 7.25, 23.72], [5.738, 0.326, 19.955], [4.214, 8.022, 17.918], [4.0, 4.397, 21.714], [0.37, 9.727, 19.58], [7.501, 9.648, 21.709], [2.469, 6.802, 18.282], [4.0, 9.647, 21.712], [3.888, 2.841, 18.044], [2.249, 9.692, 23.669], [2.251, 0.562, 22.196], [0.502, 6.925, 21.906], [9.252, 0.562, 22.194], [5.752, 2.001, 23.72], [5.751, 4.443, 23.671], [7.145, 0.042, 17.801], [9.499, 3.073, 19.539], [7.502, 3.146, 23.296], [4.002, 1.675, 21.906], [9.507, 2.418, 15.506], [4.001, 6.923, 21.909], [7.5, 4.398, 21.712], [2.249, 4.442, 23.672], [7.604, 3.997, 19.546], [9.252, 5.811, 22.196], [7.528, 9.477, 19.416], [6.579, 7.448, 14.475], [9.208, 5.554, 19.98], [2.285, 1.664, 18.574], [4.065, 4.152, 19.632], [9.251, 4.44, 23.668], [2.247, 0.325, 20.11], [9.357, 4.448, 15.052], [5.752, 9.692, 23.668], [0.607, 4.349, 19.576], [9.121, 6.502, 18.033], [4.002, 3.146, 23.296], [5.147, 1.934, 15.99], [7.581, 3.569, 11.251], [5.818, 8.308, 19.88], [9.586, 2.36, 17.543], [4.386, 5.287, 14.332], [5.466, 9.878, 15.297], [9.485, 10.247, 14.271], [0.78, 9.605, 12.903], [6.996, 1.269, 14.204], [0.626, 5.962, 18.314], [4.265, 7.872, 15.085], [0.477, 0.648, 18.078], [7.813, 9.206, 15.71], [0.411, 1.778, 12.742], [8.919, 1.465, 13.595], [3.36, 3.956, 15.973], [0.215, 5.474, 12.244], [3.881, 0.344, 18.093]]}, "structure_after_r2SCAN": {"cell_angstrom": [10.5, 10.5, 29.0], "elements": "O O O O O Si O Si O O O O Si O Si O Si O Si O O O O Si O Si Si Si O Si O O O Si O Si Si O Si Si O O Si O O Si O Si O O O O O O O Si Si O O O O Si O O O O O O Si O O Si O O O O Hf O Hf Hf Hf Hf O O O O O O O Hf O O O O O O Hf O Hf Hf O O O O O O Hf O O O O Hf O Hf O O O Hf O Hf O O O O Hf O O O O O Hf Hf Hf O O Hf Hf O O Hf O Hf Hf Hf O Sr O Zr O O O Sr O O Sr O Sr O Zr Sr Sr O", "tags": "111010001010100110011111111010010001111111010010001100111010000001000010112111222221212221211121221211112122112121212222221122122212111112112112111111111111111111", "positions_angstrom": [[4.963, 0.343, 10.788], [2.825, 7.855, 10.084], [5.497, 8.119, 10.542], [7.817, 4.798, 8.045], [8.772, 5.998, 13.618], [1.522, 1.25, 6.294], [5.402, 3.393, 7.788], [4.64, 0.647, 6.425], [3.704, 9.076, 12.273], [2.52, 8.545, 5.474], [3.904, 4.777, 9.796], [1.077, 5.396, 6.775], [4.211, 0.767, 9.404], [9.558, 6.74, 8.006], [8.636, 4.002, 6.889], [9.207, 1.089, 9.024], [4.946, 5.288, 12.746], [3.071, 0.876, 6.18], [10.462, 2.067, 8.647], [4.019, 6.466, 12.019], [1.001, 7.305, 13.604], [7.488, 6.878, 9.502], [3.849, 2.318, 9.799], [7.429, 6.726, 13.143], [10.23, 9.843, 10.775], [0.752, 6.616, 15.039], [4.058, 7.85, 11.182], [1.106, 8.886, 6.191], [6.509, 5.551, 12.378], [4.436, 5.568, 5.793], [0.708, 10.421, 5.731], [0.663, 2.445, 10.072], [4.964, 9.688, 5.792], [10.241, 6.297, 6.587], [1.336, 2.779, 5.688], [5.503, 0.807, 14.652], [3.672, 3.552, 10.84], [7.699, 9.533, 9.937], [3.952, 0.208, 12.067], [8.913, 0.101, 10.337], [2.261, 3.46, 11.641], [9.293, 5.063, 10.198], [2.011, 4.146, 6.321], [7.762, 7.806, 11.948], [1.316, 8.785, 7.818], [4.153, 4.334, 8.273], [2.496, 0.824, 11.617], [5.995, 3.208, 6.264], [0.04, 7.7, 5.809], [4.352, 5.691, 7.414], [8.846, 3.495, 13.071], [2.09, 6.82, 15.953], [7.597, 3.036, 6.158], [9.241, 5.176, 5.919], [2.942, 10.296, 9.213], [1.363, 2.034, 11.496], [7.147, 8.12, 10.474], [9.753, 3.099, 7.63], [4.404, 0.99, 13.372], [5.626, 4.54, 5.399], [3.855, 8.33, 7.713], [4.02, 8.399, 6.083], [4.667, 7.1, 5.347], [5.421, 1.825, 5.66], [1.115, 1.322, 7.839], [8.314, 1.146, 11.452], [2.792, 3.655, 7.674], [5.012, 0.698, 8.009], [2.661, 8.774, 8.735], [3.067, 4.83, 5.279], [4.813, 3.815, 11.949], [8.626, 5.834, 8.974], [7.356, 7.813, 17.589], [5.706, 2.951, 19.397], [2.176, 1.926, 23.4], [4.018, 5.415, 17.676], [3.97, 9.401, 19.205], [7.486, 2.538, 17.707], [7.426, 8.323, 22.974], [2.175, 5.737, 21.878], [0.426, 8.324, 22.976], [0.426, 3.073, 22.976], [7.426, 6.85, 21.586], [9.074, 0.134, 19.765], [0.425, 9.575, 21.391], [7.178, 5.364, 17.839], [0.427, 1.602, 21.586], [5.677, 7.178, 23.4], [0.426, 4.325, 21.393], [5.711, 6.747, 18.249], [9.174, 9.617, 23.347], [0.692, 4.963, 14.633], [2.351, 5.541, 19.72], [2.014, 8.392, 19.019], [9.175, 1.926, 23.399], [9.209, 4.414, 16.844], [3.927, 8.323, 22.977], [7.425, 1.6, 21.585], [5.676, 1.502, 17.867], [5.675, 5.737, 21.878], [9.878, 6.968, 15.868], [2.178, 2.995, 19.725], [5.582, 5.485, 19.808], [9.474, 8.27, 18.739], [2.176, 7.176, 23.402], [0.943, 3.085, 17.499], [5.675, 0.488, 21.875], [9.176, 7.176, 23.401], [5.666, 0.251, 19.639], [4.127, 7.961, 17.614], [3.924, 4.323, 21.394], [0.3, 9.638, 19.283], [7.425, 9.574, 21.39], [2.387, 6.732, 18.002], [3.924, 9.573, 21.392], [3.804, 2.767, 17.764], [2.173, 9.618, 23.35], [2.175, 0.488, 21.876], [0.426, 6.851, 21.587], [9.176, 0.488, 21.874], [5.676, 1.927, 23.4], [5.675, 4.369, 23.352], [7.14, 0.006, 17.523], [9.421, 3.004, 19.278], [7.426, 3.072, 22.976], [3.926, 1.601, 21.587], [9.451, 2.34, 15.327], [3.925, 6.85, 21.59], [7.424, 4.324, 21.393], [2.173, 4.368, 23.353], [7.517, 3.952, 19.237], [9.176, 5.737, 21.877], [7.469, 9.4, 19.12], [6.559, 7.362, 14.298], [9.122, 5.49, 19.659], [2.208, 1.594, 18.288], [3.985, 4.09, 19.328], [9.175, 4.366, 23.349], [2.171, 0.247, 19.794], [9.308, 4.361, 14.874], [5.676, 9.618, 23.349], [0.528, 4.274, 19.262], [9.033, 6.429, 17.744], [3.926, 3.072, 22.977], [5.161, 1.899, 15.791], [7.57, 3.473, 11.117], [5.734, 8.242, 19.573], [9.499, 2.191, 17.364], [4.476, 5.238, 14.238], [5.357, 9.798, 15.124], [9.519, 10.151, 14.13], [0.792, 9.529, 12.777], [6.989, 1.072, 14.063], [0.555, 5.904, 18.019], [4.23, 7.774, 14.949], [0.405, 0.546, 17.771], [7.754, 9.158, 15.482], [0.424, 1.738, 12.71], [8.904, 1.368, 13.492], [3.292, 3.859, 15.716], [0.233, 5.424, 12.099], [3.804, 0.278, 17.791]]}, "run_times": ["melt and quench of 2 cells with the learned potential PET-MAD, 64 runs (162 atoms): 3,407 to 6,170 s each on 4 vCPUs (AMD EPYC).", "r²SCAN relaxation, 128 runs (162 atoms): 111 to 1,262 s each on 16 vCPUs (AMD EPYC, Intel Xeon).", "HSE06 single point, 4 runs (162 atoms): 439 to 702 s each on 16 vCPUs (AMD EPYC)."]}